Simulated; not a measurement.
{"formula": "Ni3Ru2Ir4", "space_group": "C2/m", "property": "Mössbauer parameters", "of": {"nucleus": "99Ru"}, "method": {"name": "r²SCAN", "program": "dft", "known_error": "In our tests its isomer shifts missed 11 measured ones by 0.06 mm/s on average, of a range of 1.9."}, "notes": ["The parameters are for atoms at rest. Velocities are for the γ ray of 89.4 keV. The coupling is eQVzz, for the excited level's tabulated quadrupole moment Q of +231 mb (Stone, IAEA, INDC(NDS)-0833, 2021).", "The isomer shift is against Ru metal, from the density at the nucleus by a straight line that is fitted to the measured shifts of 11 sites. Four of those are complex ions, which we calculated in salts of our own choice. We haven't compared this nucleus's calculated couplings with measured ones.", "Spin–orbit coupling is left out, which can move the gradients at and beside Ir. In our tests it moved some heavy elements' by next to nothing, and Bi's in Bi₂Se₃ by over half.", "Where the asymmetry is near 1, the signs and Vzz's axis say little."], "values": {"sites": {"Ru": {"isomer_shift_mm_per_s": -0.12, "quadrupole_coupling_mm_per_s": 0.21, "Vzz_1e21_V_per_m2": 2.66, "asymmetry": 0.92, "Vzz_axis": "at 48° to its shortest bond (to Ni)"}}}, "structure": {"cell": {"a": 8.433, "b": 3.704, "c": 7.882, "beta": 109.43}, "sites": [["Ni", "2a", 0, 0, 0], ["Ni", "4i", 0.3324, 0, 0.4431], ["Ru", "4i", 0.3324, 0, 0.775], ["Ir", "4i", 0.0064, 0, 0.3407], ["Ir", "4i", 0.3359, 0, 0.1112]], "relaxed_in": "r²SCAN", "starting_structure": "a calculated one from the Alexandria database"}, "ground_state": {"method": "r²SCAN", "program": "dft", "energy_above_hull_meV_per_atom": 57, "magnetic_order": "none"}, "notes_on_the_results": {"notes": ["By Löwdin's projections, Ru's d orbitals hold 7.26 electrons, and dxy + dx²−y² − (dxz + dyz)/2 − dz² is −0.04, with z along the axis of Vzz. These counts move charge from anions to cations, so they compare only between sites with like neighbours, and to about 0.03 electron. A positive imbalance makes Vzz more positive, but uneven p orbitals, which aren't counted, often outweigh it."]}, "run_times": {"this_property": ["r²SCAN single point with electric field gradients, 2 runs (9 atoms): 38 s (1,701 k-points) and 60 s (3,456 k-points) on 16 vCPUs (AMD EPYC).", "r²SCAN single point (9 atoms, 800 k-points): 25 s on 16 vCPUs (Intel Xeon).", "Together these used 33 vCPU-minutes."]}}